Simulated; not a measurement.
{"formula": "Hf4AgAuN2", "space_group": "Amm2", "property": "optical response and colour of a metal", "method": {"name": "r²SCAN", "program": "dft", "known_error": "In our tests on 21 metals, its reflectance near 633 nm missed the measured one by 4 percentage points in the median, but by 19 to 28 in copper, TiN and AuAl₂, and in an earlier test by 38 in VN."}, "notes": ["The spectrum is that of independent particles, without local fields or spin–orbit coupling. The free electrons' damping isn't calculated, but taken as 0.1 eV. The transitions between bands are smeared by 0.1 eV, and their lifetimes, which would smooth peaks and dips, are left out.", "A reflectance is a flat surface's at normal incidence, and the colour is that of its mirror reflection in daylight. They and ε are means over polarisations. The film is free-standing and has that mean ε, and the sunlight is AM1.5G. The sphere is far smaller than the wavelength, and a value for a range is a mean over photon energy.", "The lowest plasmon is taken as the first energy at which ε₁ rises through zero with an ε₂ under 2, or under 5 if that zero is sharp. The strongest peak of energy loss can lie far higher. Over 8 eV ε₁ often grazes zero, so the plasmon can be many eV wide, and another zero could have counted. Its energy hasn't been tested against measurement."], "structure": {"cell": {"a": 4.518, "b": 3.211, "c": 17.135}, "sites": [["Hf", "2a", 0, 0, 0], ["Hf", "2a", 0, 0, 0.1794], ["Hf", "2b", 0.5, 0, 0.3972], ["Hf", "2b", 0.5, 0, 0.5775], ["Ag", "2a", 0, 0, 0.8337], ["Au", "2b", 0.5, 0, 0.7434], ["N", "2a", 0, 0, 0.59], ["N", "2b", 0.5, 0, 0.9864]], "relaxed_in": "r²SCAN", "starting_structure": "a calculated one from the Open Quantum Materials Database"}, "values": {"unscreened_plasma_energy_of_free_electrons_eV": 3.26, "least_unscreened_plasma_energy_over_polarisations_eV": 2.56, "polarisation_of_plasmon_and_onset": "along b", "lowest_plasmon_eV": 15.23, "interband_onset_eV": null, "reflectance_percent": {"450 nm": 51, "550 nm": 55, "633 nm": 56, "650 nm": 56}, "permittivity_at_633_nm": {"ε1": -0.21, "ε2": 23}, "interband_ε2": {"0.5 eV": 40, "0.75 eV": 34, "1 eV": 29, "1.25 eV": 26, "1.5 eV": 27, "2 eV": 22, "3 eV": 10, "5 eV": 6.6}, "plasmonic_quality_−ε1/ε2_at_633_nm": 0.01, "colour_CIELAB": {"L*": 79, "a*": 0, "b*": 4, "C*": 4}, "sunlight_absorbed_by_an_opaque_piece_percent": 45, "daylight_through_a_10_nm_film_percent": 23, "width_of_hyperbolic_range_eV": 0.0, "absorption_of_a_small_sphere_in_water_um2_per_um3": {"400 to 700 nm": 17, "700 to 1350 nm": 4.6}, "mean_interband_ε2_from_800_to_2500_nm": 30}, "ground_state": {"method": "r²SCAN", "program": "dft", "energy_above_hull_meV_per_atom": 36, "magnetic_order": "none"}, "notes_on_the_results": {"notes": ["The free electrons' plasma energy is 3.26 eV (3.2 along a, 3.8 along b and 2.6 along c). The plasmon is given for light polarised along b, where the crystal conducts best. That polarisation's ε₁ first rises through zero at 0.68 eV, but with an ε₂ of 42 that is too damped to count as a plasmon. The lowest zero that is sharp, or has little loss, is the plasmon at 15.23 eV.", "Up to 8 eV, the mean ε₂ of the transitions between bands has a local peak of 7.7 at 5.8 eV. For light polarised along b, the ε₂ of the transitions between bands is already over 1 at 0.3 eV, the lowest energy that is looked at, so no onset is given. A clear window, in which it stays under 1 just above the plasmon, is looked for only where the plasmon lies under 5 eV.", "At 633 nm, by axis, ε is −2.2 + 22i along a, −0.89 + 22i along b and 2.4 + 24i along c. Depending on the polarisation, it reflects 57% along a, 56% along b and 55% along c, a contrast of 2 points.", "Between 0.5 and 5 eV, a small sphere of it in water absorbs with its most prominent peak at 4.48 eV, where its cross-section for each volume is 55 μm² per μm³ and ε is −0.29 + 5.5i for the polarisation that absorbs most. The sphere's plasmon needs ε₁ near −3.5 and a small ε₂.", "From 6.81 eV to 8 eV, the highest that is looked at, ε₁ is negative for one polarisation and positive for another, and that is the widest of several such stretches. But to count as hyperbolic it has to be larger in size than ε₂ in both, and no such range is 0.05 eV wide. Within that stretch it comes nearest at 6.92 eV, where ε is 0.23 + 6.2i along a, −0.67 + 7.2i along b and 0.67 + 6.4i along c."]}, "run_times": {"this_property": ["r²SCAN single point with independent-particle optics (8 atoms, 480 k-points, 240-point k-mesh for the optics, 136 bands, k·p interpolation between the k-points): 2.1 min on 4 vCPUs (AMD EPYC)."]}}